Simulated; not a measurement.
{"formula": "CuAuSe2", "space_group": "C2/m", "property": "Mössbauer parameters", "of": {"nucleus": "197Au"}, "method": {"name": "r²SCAN+rVV10", "program": "dft", "known_error": "Those of linear gold(I) were 11 to 38% too small, and those of square-planar gold(III) up to 1.9 mm/s off, most of all where the measured one is near zero."}, "notes": ["Spin–orbit coupling is left out, which can move the gradients at and beside Au. In our tests it moved some heavy elements' by next to nothing, and Bi's in Bi₂Se₃ by over half."], "structure": {"cell": {"a": 7.837, "b": 3.558, "c": 6.188, "beta": 107.33}, "sites": [["Cu", "2a", 0, 0, 0], ["Au", "2d", 0, 0.5, 0.5], ["Se", "4i", 0.3388, 0, 0.782]], "relaxed_in": "r²SCAN+rVV10", "starting_structure": "a calculated one from the Alexandria database"}, "values": {"sites": {"Au": {"isomer_shift_mm_per_s": null, "quadrupole_splitting_mm_per_s": -4.38, "Vzz_1e21_V_per_m2": -41.3, "asymmetry": 0.03, "Vzz_axis": "towards a neighbouring Se"}}}, "ground_state": {"method": "r²SCAN+rVV10", "program": "dft", "energy_above_hull_meV_per_atom": 35, "magnetic_order": "none"}, "notes_on_the_results": {"notes": ["The parameters are for atoms at rest. Velocities are for the γ ray of 77.3 keV. The splitting has the sign of eQVzz, for the ground level's tabulated quadrupole moment Q of +547 mb (Stone, IAEA, INDC(NDS)-0833, 2021).", "At Au the isomer shift comes out as +1.68 mm/s.", "By Löwdin's projections in the DFT code, Au's d orbitals hold 9.67 electrons, and dxy + dx²−y² − (dxz + dyz)/2 − dz² is +0.21, with z along the axis of Vzz. These counts move charge from anions to cations, so they compare only between sites with like neighbours, and to about 0.03 electron. A positive imbalance makes Vzz more positive, but uneven p orbitals, which aren't counted, often outweigh it.", "The isomer shift is against a source in Pt, from the density at the nucleus by a straight line that is fitted to the measured shifts of 12 sites. It misses those by nearly a fifth of their range, so the shift isn't given as a value."]}, "run_times": {"this_property": ["r²SCAN+rVV10 single point with electric field gradients (4 atoms, 12,960 k-points): 94 s on 16 vCPUs (Intel Xeon).", "r²SCAN+rVV10 single point with electric field gradients on a coarser k-mesh as a check (4 atoms, 5,184 k-points): 99 s on 4 vCPUs (Intel Xeon).", "r²SCAN+rVV10 single point (4 atoms, 2,800 k-points): 20 s on 16 vCPUs (AMD EPYC).", "Together these used 37 vCPU-minutes."]}}